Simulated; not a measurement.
{"formula": "ZnWO4", "space_group": "P2/c", "property": "relaxed structure and ground state", "method": {"name": "vdW-DF2", "program": "VASP 6.6.1", "in_general": "The crystal is relaxed with density functional theory in VASP, a plane-wave PAW code, using vdW-DF2, a nonlocal van der Waals functional, with spin. DFT starts from a learned potential's guess (PET-MAD or PET-OMat) where that lies near the starting structure, and from the starting structure too where the guess goes far. A few collinear magnetic orders are tried wherever a moment survives, and the relaxation keeps the starting symmetry unless such an order lowers it. All this is at 0 K, for perfectly ordered crystals, without zero-point energy, spin–orbit coupling or a Hubbard U. VASP gives the energies, forces and stresses, and our own optimiser moves the atoms and the cell, with the stress corrected for the finite cutoff."}, "values": {"volume_Å3_per_atom": 11.95, "density_g_per_cm3": 7.26, "formation_energy_eV_per_atom": -2.24, "band_gap_eV": 2.75, "least_direct_gap_eV": 2.75, "magnetic_order": "none"}, "structure": {"cell": {"a": 4.794, "b": 5.927, "c": 5.046, "beta": 90.74}, "sites": [["Zn", "2e", 0, 0.1855, 0.25], ["W", "2f", 0.5, 0.6826, 0.25], ["O", "4g", 0.246, 0.1271, 0.5969], ["O", "4g", 0.2849, 0.3942, 0.0611]], "relaxed_in": "vdW-DF2", "starting_structure": "a measured one from the Crystallography Open Database", "before_relaxation": {"space_group": "P2/c", "cell": {"a": 4.699, "b": 5.729, "c": 4.937, "beta": 90.61}, "sites": [["Zn", "2e", 0, 0.184, 0.25], ["W", "2f", 0.5, 0.6826, 0.25], ["O", "4g", 0.2435, 0.1223, 0.6004], ["O", "4g", 0.2831, 0.3949, 0.0637]]}}, "measured": ["Measured at 293 K: a = 4.699 Å, b = 5.729 Å, c = 4.937 Å and β = 90.61° (Acta Chemica Scandinavica, 1999; COD 1520641). The relaxed volume is 7.9% larger. In the measured cell, the relaxed fractional coordinates put every atom within 0.04 Å of its measured place."], "notes_on_the_results": {"notes": ["Relaxed ZnWO₄: space group P2/c, 12 atoms in the primitive cell, 11.95 Å³ per atom, 7.26 g/cm³", "Neighbours: Zn has 6 O (2 at 2.08, 2 at 2.13 and 2 at 2.33 Å) [ZnO₆ octahedron, uneven bonds, angles 75 to 107°]. W has 6 O (2 at 1.82, 2 at 1.94 and 2 at 2.21 Å) [WO₆ octahedron, uneven bonds, angles 74 to 104°]. O1 has 1 W at 1.82 Å and 2 Zn at 2.13 and 2.33 Å. O2 has 2 W at 1.94 and 2.21 Å and 1 Zn at 2.08 Å. The shortest W–W distance is 3.32 Å, Zn–Zn 3.35 Å and Zn–W 3.54 Å.", "Formation energy: −2.240 eV per atom, from hcp Zn (space group P6_3/mmc), bcc W (space group Im-3m) and O₂ molecules.", "Magnetism: no moments survive from a start with parallel spins.", "Band gap (vdW-DF2): 2.75 eV, direct, at the zone-boundary point k = (0, 0.5, 0). The valence bands are as high at a point near k = (0.27, 0, −0.25), to within 0.01 eV. Here k is in the reciprocal axes of the conventional cell."]}, "run_times": {"this_calculation": ["VASP, vdW-DF2 single point (12 atoms, 36 k-points, spin-polarised, light settings): 87 s on 16 vCPUs (AMD EPYC).", "The learned potential PET-OMat, finite-difference Hessian to precondition DFT's relaxation, 3 runs (12 atoms): 10 to 11 s each on 4 vCPUs (AMD EPYC), summing to 31 s.", "VASP, vdW-DF2 relaxation, 3 runs (12 atoms): from 1.9 min (36 k-points, 3 steps) to 6.2 min (144 k-points, 3 steps) on 16 vCPUs, summing to 10 min.", "VASP, vdW-DF2 single point with band energies (12 atoms, 72 k-points, bands at 194 k-points): 2.8 min on 16 vCPUs (AMD EPYC).", "Together these used 3.8 vCPU-hours."]}}